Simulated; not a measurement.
{"defect": "O in place of As", "place": "7.3 Å into the In₀.₅Ga₀.₅As from interface 1, the upper As-terminated (001) face of In₀.₅Ga₀.₅As under Al₂O₃", "stack": "Al₂O₃ on As-terminated In₀.₅Ga₀.₅As(001)", "series": ["O on the As site of In₀.₅Ga₀.₅As in a stack of Al₂O₃ on As-terminated In₀.₅Ga₀.₅As(001), by its depth at interface 1, the upper As-terminated (001) face of In₀.₅Ga₀.₅As under Al₂O₃"], "model": "The clean cell has 247 atoms and is 11.8 × 11.7 Å in the plane. It repeats 20 Å of In₀.₅Ga₀.₅As and 12 Å of amorphous Al₂O₃, with no vacuum. The cell is a periodic stack of 20 Å of In₀.₅Ga₀.₅As(001), at its own r²SCAN lattice in the plane, and 12 Å of amorphous Al₂O₃, of about 3.2 g/cm³. The alloy is ordered, with In and Ga in alternate planes that are normal to the interface. The channel's two faces have 13 As–Al and 4 As–H bonds, and 4 As–As between their own atoms. The film has just enough oxygen to close every shell. The learned potentials NEP89 and PET-MAD melted the film and cooled it over about 110 ps, with restraints that kept the faces' chosen bonds, the layers and a small dipole, and kept it from crystallising. It was chosen from several such quenches for a clean gap and a weak field in the channel, in r²SCAN. r²SCAN made and undid 12 defects in it, to let it settle, and relaxed its atoms and its period. A real interface has many local structures, and this is only one model. Its faces' As was allowed to bond to the film's metal but not to O, which sets a large dipole. Seven As atoms there are threefold. In HSE06 the film's bands, and probably its defects' levels with them, lie 1.7 eV lower against the channel than on a cation-terminated (001) face, and the barrier for electrons is 1.1 eV in place of 2.8. Measured barriers are nearer the latter.", "method": "Plane-wave PAW DFT in our DFT code, with waves that fade out about a cutoff of 510 eV and end at 561, the one k-point (¼, ¼, ¼) and 0.01 eV of Gaussian smearing. The meta-GGA r²SCAN and the screened hybrid HSE06 each relaxed all the atoms, at a fixed lattice. The learned potential PET-MAD, which knows no charge, relaxed 88 starts near this site and proposed 24 forms. Rough neutral single points, and then the relaxed states' orbitals, suggested which charges could be stable with the Fermi level between about -0.2 and 1.2 eV on HSE06's scale below. No charge past ±4 was tried, nor past ±2 in a cell that differs from the clean one only by an O atom or an added H. r²SCAN relaxed the likeliest forms, and some that were built by rule, with the charge +1, 0 or −1. In each charge that it held, it also relaxed any new form among the lowest two that another learned potential found from those forms and 32 or more distortions. That search had two rounds, whose starts and forms are counted together, repeats included. The second had more and other distortions, and handed up to twice as many forms to r²SCAN. HSE06 relaxed the lowest of them and further starts, with the charge +1, 0 or −1. Each charge's lowest state was then solved again, in every functional, with a free spin and a search for lower electronic states. A charge counts only if it stays at the defect. Its periodic images are removed by this study's own solution of Komsa and Pasquarello's model, with a Gaussian charge and a fitted dipole between layers of calculated permittivity, lined up at the far atoms. As a check, HSE06 relaxed each state again in a cell of twice the area, without that search. A layer's band edges are calculated apart, in the same functional on a k-mesh, and lined up by the potential at its inner atoms. They are the bulk material's, and lack a thin layer's confinement, though a monolayer's are those of the lone sheet. A crystal's have r²SCAN's shift from spin–orbit coupling, which nothing else has, and a glass's lie in the tails of its bands. No energy has vibrations or temperature.", "known_errors": "Against 10 measured levels of dangling bonds at Si and SiC under SiO₂, HSE06 was 0.58 eV off on average (28% of the gap). That failed our check, as it did no better between like cases than predicting no change. On Si its +1/0 levels were on average 0.31 eV too low (28%), and its 0/−1 levels 0.13 eV too high (12%). On SiC those of a C adatom over a second-layer C, which may not be the measured centre, were 2.01 eV too high (62%). Against 46 measured levels of main-group defects in bulk crystals, placed in the middle of such stacks' channels, HSE06 gave a value for 43, and was 0.13 eV off on average (7% of the gap). That missed our marks, but beat predicting no change between like cases. Against 24 measured levels of transition metals placed likewise, HSE06 was 0.18 eV off on average (13% of the gap). That passed our check. Against 9 measured levels in insulators, which are less surely assigned, HSE06 gave a value for 7, and was 0.54 eV off on average (8% of the insulator's calculated gap), mostly too low. That missed our marks, but beat predicting no change between like cases. Against 36 measured valence offsets at insulators, HSE06 was 0.73 eV off on average (36% of their size), mostly too low. That missed our marks, but beat predicting no change between like cases. HSE06's isotropic hyperfine couplings were a median of 22% from 9 measured ones. That missed our marks, but beat predicting no change between like cases. This stack's HSE06 barrier for holes from In₀.₅Ga₀.₅As into amorphous Al₂O₃, as a mean over its interfaces, is 1.17 eV (44%) over one laboratory's measurement. This stack's HSE06 barrier for electrons from the valence edge of In₀.₅Ga₀.₅As into amorphous Al₂O₃, as a mean over its interfaces, is 1.76 eV (52%) under the median of 2 laboratories' measurements. A 4×4 k-mesh moved r²SCAN's formation energies of seven defects by up to 0.03 eV (about 1%) in a stack on Si that is 12 Å wide, and a Si vacancy's by 0.18 eV (about 5%) in one of 11 Å. The search for forms had one round unless the method says two, and it can miss a lower one, above all in a glass. After one round, a harder search put some charge over 0.1 eV lower in r²SCAN in 18 of 70 random defects, by 0.55 eV on average (19% of those formation energies) and up to 1.3. After two, a third round did so in 8 of 50 others, by 0.47 eV on average (23% of those formation energies) and up to 1.0. A state with fewer than two unpaired electrons had our DFT code's light search for lower electronic states, and its standard one lowered none of 180 such states. In 139 defects, VASP's r²SCAN levels on the same structures differed by 0.02 eV on average (0.8% of the first layer's HSE06 gap).", "notes": ["At a level outside the gap of In₀.₅Ga₀.₅As, one of the two charges would in time give its carrier to those bands. It stays at the defect here, since this thin cell's gap is wider or its own atoms hold it."], "conventions": "Edges, levels and orbitals count from each functional's own valence edge of In₀.₅Ga₀.₅As, where that layer comes nearest to the defect. A formation energy has the Fermi level there, and exchanges atoms with O₂ molecules and grey As. A solid element has its r²SCAN structure, with rVV10 for As, a dense k-mesh, and no spin unless it's Cr, Mn, Fe, Co or Ni. Atoms keep their numbers in the clean stack. The near atoms' places count from the defect's centre, with z across the layers. Each is at its periodic image nearest that, so a bond may cross the cell's edge. An IAO charge is an atom's charge in our DFT code's intrinsic atomic orbitals. A distortion includes any shift of whole layers against each other, which so small a cell can exaggerate.", "the_site_in_the_clean_stack_in_HSE06": {"atoms": [{"atom": "As66", "bonds_angstrom": ["Ga 2.490", "Ga 2.493", "In 2.628", "In 2.642"], "bond_angles_degrees": [104.1, 107.8, 110.2, 110.4, 111.5, 112.5], "iao_charge": -0.17}]}, "band_edges_eV": {"HSE06": {"In₀.₅Ga₀.₅As": {"valence": 0.0, "conduction": 0.52}, "amorphous Al₂O₃": {"valence": -4.06, "conduction": 1.38}}, "HISS": {"In₀.₅Ga₀.₅As": {"valence": 0.0, "conduction": 0.84}, "amorphous Al₂O₃": {"valence": -4.66, "conduction": 1.85}}, "TASK": {"In₀.₅Ga₀.₅As": {"valence": 0.0, "conduction": 0.83}, "amorphous Al₂O₃": {"valence": -3.76, "conduction": 2.35}}, "r²SCAN": {"In₀.₅Ga₀.₅As": {"valence": 0.0, "conduction": 0.19}, "amorphous Al₂O₃": {"valence": -3.41, "conduction": 0.96}}, "G₀W₀ from HSE06, in the bulk crystal, on HSE06's scale, with no like correction to the defect's levels": {"known_error": "G₀W₀'s edges aren't shown to be better than the hybrids'. It has no vertex terms or vibrations, its gap of Si is 1.41 eV, or 26% over the 1.12 measured at room temperature, and a start from r²SCAN made seven crystals' gaps 6 to 15% narrower.", "In₀.₅Ga₀.₅As": {"valence": -0.53, "conduction": 0.14}}}, "lowest held charges as the Fermi level rises through the gap of In₀.₅Ga₀.₅As": {"HSE06": ["+1"], "HISS": ["+1", "−1"], "TASK": ["+1", "−1"], "r²SCAN": ["+1"]}, "charge_transition_levels": [{"charges": "+1/0", "eV": {"HSE06": 0.84, "HISS": 1.06, "TASK": 0.8, "r²SCAN": 0.56}, "against In₀.₅Ga₀.₅As": {"over the conduction edge": ["HSE06", "HISS", "r²SCAN"], "in the gap": ["TASK"]}, "in_HSE06": {"both_charges_can_be_the_lowest": false, "mass_weighted_distortion_angstrom_root_u": 5.3, "from the edges of In₀.₅Ga₀.₅As, eV": {"over_valence": 0.84, "under_conduction": -0.32}, "from the edges of amorphous Al₂O₃, eV": {"over_valence": 4.9, "under_conduction": 0.54}, "at the fixed atoms of charge 0": {"vertical_level_eV": 0.33, "relaxation_energy_eV": 0.51}, "eV in a cell of twice the area": 0.84}}, {"charges": "+1/−1", "eV": {"HSE06": 0.61, "HISS": 0.82, "TASK": 0.48, "r²SCAN": 0.38}, "against In₀.₅Ga₀.₅As": {"over the conduction edge": ["HSE06", "r²SCAN"], "in the gap": ["HISS", "TASK"]}, "in_HSE06": {"both_charges_can_be_the_lowest": true, "mass_weighted_distortion_angstrom_root_u": 14.9, "note": "The two charges differ in their bonds, so the distortion and any relaxation energy include that rebonding, which may have a barrier.", "from the edges of In₀.₅Ga₀.₅As, eV": {"over_valence": 0.61, "under_conduction": -0.09}, "from the edges of amorphous Al₂O₃, eV": {"over_valence": 4.67, "under_conduction": 0.77}, "eV in a cell of twice the area": 0.57}}, {"charges": "0/−1", "eV": {"HSE06": 0.38, "HISS": 0.59, "TASK": 0.15, "r²SCAN": 0.2}, "against In₀.₅Ga₀.₅As": {"in the gap": ["HSE06", "HISS", "TASK"], "over the conduction edge": ["r²SCAN"]}, "in_HSE06": {"both_charges_can_be_the_lowest": false, "mass_weighted_distortion_angstrom_root_u": 13.2, "note": "The two charges differ in their bonds, so the distortion and any relaxation energy include that rebonding, which may have a barrier.", "from the edges of In₀.₅Ga₀.₅As, eV": {"over_valence": 0.38, "under_conduction": 0.14}, "from the edges of amorphous Al₂O₃, eV": {"over_valence": 4.44, "under_conduction": 1.0}, "eV in a cell of twice the area": 0.3}}], "U = E(q+1) + E(q−1) − 2E(q), in eV, by q": {"0": {"HSE06": -0.46, "HISS": -0.47, "TASK": -0.65, "r²SCAN": -0.36}}, "charge_states": [{"charge": "+1", "formation_energy_eV": {"HSE06": -0.9, "HISS": -0.89, "r²SCAN": -0.93}, "in_HSE06": {"net_spin_moment_mu_B": 0, "atoms": [{"atom": "O248", "bonds_angstrom": {"Ga58": 1.937, "In63": 2.199, "In77": 2.221}, "bond_angles_degrees": [112.2, 119.6, 121.9], "iao_charge": -0.78}], "new_bonds_angstrom": {"Ga58–O248": 1.94, "In63–O248": 2.2, "In77–O248": 2.22}, "largest_move_of_a_host_atom_angstrom": {"within 5 Å": 0.65, "beyond": 0.15}, "included_correction_for_periodic_images_eV": 0.04, "near_atoms_angstrom": {"O248": [0.0, 0.02, 0.06], "Ga58": [-1.36, -0.94, -0.92], "In63": [1.14, 1.62, -0.94], "In77": [1.16, -0.93, 1.69], "As50": [-0.27, -2.55, -2.46], "As69": [2.88, -2.44, 0.41], "As49": [-2.93, 0.41, -2.38], "As53": [2.88, 0.4, -2.47], "As65": [-2.99, -2.34, 0.42], "Ga76": [-2.2, 2.19, 2.32], "As82": [-0.38, -2.47, 3.16], "As52": [-0.34, 3.24, -2.38], "As71": [2.72, 3.29, 0.43], "In45": [1.33, -1.11, -3.94], "In61": [1.31, -4.02, -0.99], "As85": [2.7, 0.58, 3.38], "Ga62": [4.28, -1.05, -1.06]}}, "change of HSE06's formation energy in a cell of twice the area, eV": 0.04, "higher_forms_without_the_electronic_search": {"r²SCAN": [{"eV_higher": 0.06, "net_spin_moment_mu_B": 0, "new_bonds_angstrom": {"In63–O248": 2.21, "Ga76–O248": 1.94, "In77–O248": 2.23}}, {"eV_higher": 0.24, "net_spin_moment_mu_B": 0, "new_bonds_angstrom": {"Ga58–O248": 1.99, "In63–O248": 2.32, "Ga76–O248": 1.98}}, {"eV_higher": 0.35, "net_spin_moment_mu_B": 0, "new_bonds_angstrom": {"Ga58–O248": 1.99, "Ga76–O248": 1.98, "In77–O248": 2.39}}]}}, {"charge": "0", "formation_energy_eV": {"HSE06": -0.06, "HISS": 0.17, "r²SCAN": -0.37}, "in_HSE06": {"net_spin_moment_mu_B": 1, "atoms": [{"atom": "O248", "bonds_angstrom": {"Ga58": 1.924, "In63": 2.184, "In77": 2.222}, "bond_angles_degrees": [111.2, 122.2, 122.8], "iao_charge": -0.77}, {"atom": "Ga76", "bonds_angstrom": {"As84": 2.431, "As67": 2.485, "As81": 2.512}, "bond_angles_degrees": [106.0, 106.6, 117.8], "iao_charge": 0.06, "iao_charge_in_the_clean_stack": 0.1}], "new_bonds_angstrom": {"Ga58–O248": 1.92, "In63–O248": 2.18, "In77–O248": 2.22}, "largest_move_of_a_host_atom_angstrom": {"within 5 Å": 0.38, "beyond": 0.13}, "hirshfeld_spins": {"Ga76": 0.32, "As81": 0.06, "In77": 0.05, "As67": 0.05}, "hyperfine_couplings_MHz": [{"atom": "Ga76", "isotope": "Ga-69", "isotropic": 1452.8, "principal_values": [1386.6, 1388.3, 1583.4]}, {"atom": "In77", "isotope": "In-115", "isotropic": 308.3, "principal_values": [298.6, 303.2, 322.9]}, {"atom": "As81", "isotope": "As-75", "isotropic": 145.0, "principal_values": [128.1, 135.3, 171.6]}, {"atom": "As67", "isotope": "As-75", "isotropic": 114.1, "principal_values": [99.2, 104.5, 138.6]}], "localised_orbitals": [{"eV": 0.37, "spin": "up", "filling": 1.0, "share_on_the_near_atoms": 0.48, "largest_shares": {"Ga76": 0.28, "O248": 0.07, "As81": 0.06, "As67": 0.06}}], "included_correction_for_periodic_images_eV": 0.0, "near_atoms_angstrom": {"O248": [0.0, 0.0, 0.0], "Ga58": [-1.39, -0.94, -0.94], "In63": [1.13, 1.63, -0.92], "In77": [1.11, -0.88, 1.71], "Ga76": [-1.84, 1.88, 2.07], "As50": [-0.27, -2.56, -2.46], "As69": [2.86, -2.41, 0.45], "As53": [2.87, 0.41, -2.46], "As49": [-2.95, 0.42, -2.38], "As65": [-2.99, -2.35, 0.43], "As52": [-0.34, 3.25, -2.38], "As82": [-0.38, -2.47, 3.18], "In45": [1.33, -1.11, -3.92], "As71": [2.72, 3.3, 0.44], "In61": [1.31, -4.0, -0.95], "As85": [2.7, 0.59, 3.39], "Ga62": [4.27, -1.04, -1.03], "As67": [-3.11, 3.33, 0.5], "As84": [-0.5, 3.36, 3.45], "As81": [-3.16, 0.45, 3.66]}}, "change of HSE06's formation energy in a cell of twice the area, eV": 0.04, "higher_forms_without_the_electronic_search": {"HSE06": [{"eV_higher": 0.06, "net_spin_moment_mu_B": 1, "new_bonds_angstrom": {"Ga58–O248": 1.96, "In63–O248": 2.38, "Ga76–O248": 1.96}}], "r²SCAN": [{"eV_higher": 0.07, "net_spin_moment_mu_B": 1, "new_bonds_angstrom": {"Ga58–O248": 1.97, "In63–O248": 2.39, "Ga76–O248": 1.97}}]}}, {"charge": "−1", "formation_energy_eV": {"HSE06": 0.32, "HISS": 0.76, "r²SCAN": -0.17}, "in_HSE06": {"net_spin_moment_mu_B": 0, "atoms": [{"atom": "O248", "bonds_angstrom": {"Ga76": 1.861, "Ga58": 1.866}, "bond_angles_degrees": [136.0], "iao_charge": -0.8}], "new_bonds_angstrom": {"Ga58–O248": 1.87, "In63–In77": 2.95, "Ga76–O248": 1.86}, "largest_move_of_a_host_atom_angstrom": {"within 5 Å": 0.64, "beyond": 0.23}, "included_correction_for_periodic_images_eV": 0.04, "near_atoms_angstrom": {"O248": [-1.21, 0.42, 0.51], "In63": [1.23, 1.45, -0.52], "In77": [1.29, -0.61, 1.6], "Ga58": [-1.88, -0.79, -0.75], "Ga76": [-1.93, 1.61, 1.74], "As50": [-0.39, -2.37, -2.25], "As53": [2.87, 0.44, -2.4], "As69": [2.9, -2.42, 0.49], "As52": [-0.24, 3.1, -2.21], "As82": [-0.25, -2.36, 3.05], "As49": [-3.14, 0.46, -2.46], "As65": [-3.16, -2.48, 0.48], "In45": [1.28, -1.08, -3.81], "In61": [1.26, -3.93, -0.91], "As71": [2.81, 3.36, 0.44], "Ga62": [4.27, -1.07, -1.04], "As85": [2.84, 0.57, 3.49]}}, "change of HSE06's formation energy in a cell of twice the area, eV": -0.04, "higher_forms_without_the_electronic_search": {"HSE06": [{"eV_higher": 0.19, "net_spin_moment_mu_B": 0, "new_bonds_angstrom": {"Ga58–O248": 1.88, "In63–O248": 2.15, "Ga76–In77": 2.88, "In77–O248": 2.23}, "broken_bonds_angstrom": {"As69–In77": 3.12}}], "r²SCAN": [{"eV_higher": 0.14, "net_spin_moment_mu_B": 0, "new_bonds_angstrom": {"Ga58–O248": 1.88, "In63–O248": 2.16, "Ga76–In77": 2.9, "In77–O248": 2.23}, "broken_bonds_angstrom": {"As69–In77": 3.09}}]}}], "to_add_to_HSE06's_formation_energies_eV": {"with O from amorphous Al₂O₃ that is in equilibrium with the element Al": 5.0}, "agreement_of_the_functionals": {"formation_energies_of_one_sign": "1 of 3"}, "run_times": ["r²SCAN relaxation in our DFT code, 12 runs (247 atoms): 162 to 934 s each on 16 vCPUs (AMD EPYC, AMD EPYC 9755, Intel Xeon, Intel Xeon 6975P-C).", "search of the defect's forms with the learned potential PET-MAD, 2 runs (247 atoms): 287 to 474 s each on 16 vCPUs (AMD EPYC).", "r²SCAN single point with a search for lower states in our DFT code, 4 runs (247 atoms): 108 to 339 s each on 32 vCPUs (AMD EPYC, Intel Xeon).", "r²SCAN rough single points on the proposed forms in our DFT code, 6 runs (247 atoms): 198 to 677 s each on 16 vCPUs (AMD EPYC, Intel Xeon).", "relaxations with a learned potential, and not DFT, 6 runs (247 atoms): 6 to 12 s each on one shared H100.", "HSE06 relaxation in our DFT code, 6 runs (247 atoms): 238 to 828 s each on 32 vCPUs (AMD EPYC, Intel Xeon).", "HSE06 single point with a search for lower states in our DFT code (247 atoms): 54 s on one H200.", "HSE06 relaxation in our DFT code, 4 runs (247 to 494 atoms): 44 to 115 s each on one H100.", "HSE06 single point with a search for lower states in our DFT code, 4 runs (247 atoms): 54 to 71 s each on one H100.", "HISS single point with a search for lower states in our DFT code, 3 runs (247 atoms): 70 to 98 s each on one H100.", "HISS single point with a search for lower states in our DFT code (247 atoms): 81 s on one H200.", "TASK single point with a search for lower states in our DFT code, 3 runs (247 atoms): 18 to 23 s each on one H100.", "TASK single point with a search for lower states in our DFT code (247 atoms): 102 s on 32 vCPUs (AMD EPYC).", "r²SCAN relaxation in our DFT code (247 atoms): 15 s on one H100.", "HSE06 relaxation in our DFT code (494 atoms): 60 s on one H200."]}